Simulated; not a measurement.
{"formula": "K2O", "space_group": "Fm-3m", "property": "relaxed structure and ground state", "method": {"name": "rev-vdW-DF2", "program": "VASP 6.6.1", "in_general": "The crystal is relaxed with density functional theory in VASP, a plane-wave PAW code, using rev-vdW-DF2, a nonlocal van der Waals functional, with spin. DFT starts from a learned potential's guess (PET-MAD or PET-OMat) where that lies near the starting structure, and from the starting structure too where the guess goes far. A few collinear magnetic orders are tried wherever a moment survives, and the relaxation keeps the starting symmetry unless such an order lowers it. All this is at 0 K, for perfectly ordered crystals, without zero-point energy, spin–orbit coupling or a Hubbard U. VASP gives the energies, forces and stresses, and our own optimiser moves the atoms and the cell, with the stress corrected for the finite cutoff."}, "values": {"volume_Å3_per_atom": 21.63, "density_g_per_cm3": 2.41, "formation_energy_eV_per_atom": -1.178, "band_gap_eV": 1.75, "least_direct_gap_eV": 2.26, "magnetic_order": "none"}, "structure": {"cell": {"a": 6.379}, "sites": [["K", "8c", 0.25, 0.25, 0.25], ["O", "4a", 0, 0, 0]], "relaxed_in": "rev-vdW-DF2", "starting_structure": "a measured one from the Crystallography Open Database", "before_relaxation": {"space_group": "Fm-3m", "cell": {"a": 6.436}, "sites": [["K", "8c", 0.25, 0.25, 0.25], ["O", "4a", 0, 0, 0]]}}, "measured": ["Measured at an unlisted temperature: a = 6.436 Å (Zintl et al., Zeitschrift für Elektrochemie und angewandte physikalische Chemie 40, 588, 1934; COD 1010878). Cells that old were often given in kX units, and so may be 0.2% too short. The relaxed volume is 2.6% smaller."], "notes_on_the_results": {"notes": ["Relaxed K₂O: space group Fm-3m, 3 atoms in the primitive cell, 21.63 Å³ per atom, 2.41 g/cm³", "Neighbours: K has 4 O at 2.76 Å [KO₄ tetrahedron]. O has 8 K at 2.76 Å [OK₈ cube]. The shortest K–K distance is 3.19 Å.", "Formation energy: −1.178 eV per atom, from bcc K (space group Im-3m) and O₂ molecules.", "Magnetism: no moments survive from a start with parallel spins.", "Band gap (rev-vdW-DF2): 1.75 eV, indirect, from X to Γ. The least direct gap is 2.26 eV, at Γ."]}, "run_times": {"this_calculation": ["VASP, rev-vdW-DF2 single point, 2 runs (3 atoms): 17 s (7×7×7 k-mesh) and 20 s (4×4×4 k-mesh, spin-polarised, light settings) on 16 vCPUs.", "The learned potential PET-OMat, finite-difference Hessian to precondition DFT's relaxation (3 atoms): 11 s on 4 vCPUs (AMD EPYC).", "VASP, rev-vdW-DF2 relaxation (3 atoms, 4×4×4 k-mesh, 3 steps): 38 s on 16 vCPUs (Intel Xeon).", "VASP, rev-vdW-DF2 single point with band energies (3 atoms, 5×5×5 k-mesh, bands at 75 k-points): 45 s on 16 vCPUs (AMD EPYC).", "Together these used 33 vCPU-minutes."]}}